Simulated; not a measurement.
{"subject": "3C-SiC with Se on 1.56% of the C sites (7.6×10²⁰ cm⁻³)", "series": ["Dopants on 1.56% of the C sites of 3C-SiC (7.6×10²⁰ cm⁻³)", "Se on C in 3C-SiC"], "host": {"name": "3C-SiC", "space_group": "F-43m", "conventional_vectors_ang": {"a": [4.357, 0.0, 0.0], "b": [0.0, 0.0, 4.357], "c": [0.0, -4.357, 0.0]}, "about": "Its lattice was relaxed beforehand in our DFT code, with r²SCAN.", "conduction_edge_at": "X", "valence_edge_at": "Γ"}, "cell": {"about": "One neutral dopant in a periodic cell with the undoped lattice, so the dopants form an ordered array, all of them substitutional, with no pairs, clusters or compensating defects. It doesn't show whether so much can be dissolved, or how much of it would be active in a real sample. In particular, one neutral dopant can't form a negative DX centre by taking another's electron.", "formula": "Si64C63Se", "nearest_dopants_apart_ang": 12.3, "vectors_ang": [[0.0, 8.713, 8.713], [8.713, 0.0, 8.713], [8.713, 8.713, 0.0]]}, "structure": {"method": "r²SCAN in VASP 6.6.1 (our patched build), on a k-mesh of 3×3×3, through Γ, with our own optimiser. PBEsol first relaxed 6 starts with no symmetry in a cell of 64 atoms: the dopant on its site, with its neighbours moved out or in, with a bond broken in either of two ways, and shaken. r²SCAN then relaxed the lowest few there, each with the symmetry that it nearly had, and the best once more with no symmetry and a bond stretched. The lowest, and up to three others that might be lower at this concentration, were then relaxed in this cell. A form with less symmetry is taken only if it's lower by about 0.03 eV. In r²SCAN, a dopant whose valence differs from the replaced atom's began with a moment, and unless one is given lost it, or was lower without it. A hybrid's own relaxation, which wasn't run, might trap a carrier that this leaves free. On a k-mesh of 6×6×6, through Γ, the best form's forces were large, so it was relaxed again there.", "known_error": "The search can miss a lower form for a dopant with two or more spare electrons. ", "site": "C site, beside 4 Si", "point_group": "-43m", "keeps_the_site's_symmetry": true, "dopant's_move_ang": 0.0, "bonds_ang": ["Si 2.252", "Si 2.252", "Si 2.252", "Si 2.252"], "the_replaced_atom's_bonds_ang": ["Si 1.887", "Si 1.887", "Si 1.887", "Si 1.887"], "atoms_near_the_dopant_ang": ["Se 0.000 0.000 0.000", "Si -1.300 1.300 1.300", "Si -1.300 -1.300 -1.300", "Si 1.300 1.300 -1.300", "Si 1.300 -1.300 1.300", "C 2.212 2.212 0.006", "C -2.212 -2.212 0.006", "C 2.212 0.006 2.212", "C -0.006 -2.212 2.212", "C -2.212 0.006 -2.212", "C -0.006 2.212 -2.212", "C -2.212 -0.006 2.212", "C -2.212 2.212 -0.006", "C 0.006 -2.212 -2.212", "C 2.212 -0.006 -2.212", "C 2.212 -2.212 -0.006", "C 0.006 2.212 2.212", "Si 1.091 3.286 1.091", "Si 1.091 1.091 3.286", "Si -1.091 -1.091 3.286", "Si -1.091 3.286 -1.091", "Si 1.091 -1.091 -3.286", "Si 1.091 -3.286 -1.091", "Si 3.286 -1.091 -1.091", "Si -1.091 -3.286 1.091", "Si -1.091 1.091 -3.286", "Si -3.286 -1.091 1.091", "Si -3.286 1.091 -1.091", "Si 3.286 1.091 1.091"]}, "lattice_strain": {"method": "r²SCAN in VASP 6.6.1 (our patched build): the doped cell's stress, less the undoped cell's and corrected for the plane waves' cutoff and the forces left on its atoms, over the host's stiffness. This is the strain that would free the cell, to first order, averaged over the dopant's orientations. It includes the free carriers' own effect. The bands below are at the undoped lattice, and the gap's further change is the undoped host's under this strain, in r²SCAN.", "known_error": "Against measured lattices, for 17 dopants in Si, Ge, diamond, GaAs, GaSb and two oxides, the median error in the strain over the dopants' density was 0.25 Å³, or 9%, with every sign right, which passed our check. In those oxides, Nb's in SrTiO₃ was 1% too large, and Sn's in In₂O₃ 37% too small. It has no layered host.", "mean_linear_strain_percent": 0.333, "linear_strain_over_the_dopants'_density_ang3": 4.4, "gap's_further_change_eV": 0.006}, "bands": {"method": "Each method is a self-consistent run in VASP 6.6.1 (our patched build) on the structure above, with a Gaussian smearing of 0.08 eV and no spin–orbit coupling. Our own script unfolds its orbitals by projecting them on the host's Bloch states. A doped cell's band edge is where most of the weight of the host's edge state has gone, so the dopant's own states may lie in the gap beyond it. Where the dopant splits degenerate states, an edge or valley is the mean of those that fold onto one k-point of the cell. Changes are from the same cell with no dopant, and an edge's own shift is against the mean potential at the cores of the host's atoms beyond the dopant's neighbours. A share on an atom is that of the weight within all the atoms' spheres. Carriers count as free where over half of their orbital (or 35%, if that gives a whole number of them) lies on the host's few states nearest the edge, or nearly all on its nearest dozen, and the edge itself holds some. Two filled orbitals that share one such state evenly count as one. The plane waves reach 430 eV, with the PAW files C_GW, Se_GW and Si_GW. The undoped host's Fermi surface for that many carriers comes from fine k-meshes of its primitive cell, in the same method, at 0 K, and gives the rigid bands' values. The unfolded band's shift and slope at 2 pairs of k-points then give the values with the dopant, and those with the same carriers in a uniform background in its place. Those points lie away from the array's Bragg planes, on HSE06's surface for the nearest of 0.5, 1, 2 or 3 carriers in the cell. An ordered array also slows an orbital just by mixing in the host's states that it folds nearby, as a random alloy wouldn't. So the slope is divided by that which the same mixture of up to 14 of the nearest would have in the rigid bands. The Fermi level and the edges keep the array's repulsion between those states, except among nearly level ones, whose mean is taken. The optical mass is ne²/ε₀ωp², with ωp unscreened, so a measured plasma edge lies lower by about √ε∞. It has no enhancement by phonons. None of these functionals has the carriers' dynamical screening, which narrows a real doped crystal's gap, and only the hybrid has part of their exchange. The array folds host states near the conduction edge onto each other, and the dopant's self-consistent potential mixes them. The scattering potential is the root-mean-square matrix element between those that first become nearly level, about 0.00 eV from the edge and 1.44 Å⁻¹ apart, times the cell's volume. Where a second band is nearly level at the same wavevector, the mean includes the element with it too, which may be zero by symmetry. In the Born approximation the rate of scattering between them goes as its square. It isn't a mobility, and says nothing of scattering between other states. It's left out where the dopant mixes them strongly with further levels.", "known_error": "The masses missed our check against measured plasma energies: for 10 pairs of host and dopant, HSE06's median error was 32%, and the meta-GGAs' 19 to 34%. In HSE06, Mo in In₂O₃ got no mass, and counts as a miss. P in Ge was within 1%, Sn in In₂O₃ about 10% too light, C in GaAs 45% too heavy, and Nb in SrTiO₃ 65% too light. Two labs' masses for Al in ZnO themselves differ by a factor of 1.8. The rise of the absorption edge, or of the Fermi level over the valence edge, missed our check: for 10 donors in oxides and GaN, HSE06's was always above the measured one, by a median of 0.24 eV, or 82%, and the meta-GGAs' by 0.23 to 0.29 eV. It had the right order in 39 of the 41 pairs of one lab's samples that differ by over 0.05 eV. The gap's narrowing by carriers missed our check: for Si in β-Ga₂O₃ and Zn in GaAs, HSE06 gave only about 12% of that inferred from measurements, and the meta-GGAs about 5%. In our tests on F in ZnO and Al in Si, a cutoff of 620 eV with finer grids moved the meta-GGAs' change of gap, Fermi level and mass by at most 1%. For Al in 54 atoms of Si, a finer k-mesh moved HSE06's by 3%, 1% and under 1%. The array's shape matters. For 147 dopants in two shapes of cell, scaled to one concentration, r²SCAN's change of gap differed by a median of 0.012 eV (28% of it), and for one in ten by over 0.04 eV, or more than its own size. Between two shapes of cell, for 120 donors and acceptors in r²SCAN, the dopant's effect on the Fermi level differed by a median of 0.006 eV (2% of its depth), and for one in ten by over 0.04 eV (9%). Its effect on the mass differed by under 4% of the mass for nine in ten.", "HSE06, a screened hybrid": {"k_mesh": "2×2×2, through Γ", "spin": "It was run without spin.", "outcome": "Each dopant gives 2 free electrons to the host's conduction band, or 1.5×10²¹ cm⁻³.", "undoped_gap_eV": 2.223, "gap_change_eV": -0.123, "conduction_edge": {"shift_eV": -0.162, "weight_kept_percent": 98, "on_the_dopant_percent": 1.7, "split_between": [{"shift_eV": -0.474, "weight_percent": 32}, {"shift_eV": -0.013, "weight_percent": 66}]}, "valence_edge": {"shift_eV": -0.039, "weight_kept_percent": 99, "on_the_dopant_percent": 1.1}, "free_electrons": {"undoped_in_a_uniform_background": {"gap_change_eV": -0.058, "optical_mass_in_electron_masses": 0.357, "unscreened_plasma_energy_eV": 2.42}, "undoped_with_rigid_bands": {"optical_mass_in_electron_masses": 0.362, "unscreened_plasma_energy_eV": 2.4, "states_at_the_fermi_level_per_eV_cm3": 3.9e+21}}, "band_at_the_fermi_surface": {"slope_over_the_undoped_band's": 1.03, "at_each_pair_of_k_points": [1.03, 1.03], "with_only_the_seven_nearest_put_down_to_the_array": 1.0, "with_the_array's_own_slowing": 0.97, "weight_kept_percent": 77, "on_the_dopant_percent": 2.9, "mostly_in_its_shell": "s", "on_the_replaced_atom_when_undoped_percent": 0.4}, "scattering_potential_for_electrons_eV_ang3": 200.0, "notes": ["The dopant's effect on the Fermi level's depth is uncertain, as another method's note shows."]}, "r²SCAN, a meta-GGA": {"k_mesh": "6×6×6, through Γ", "spin": "It was run without spin.", "outcome": "Each dopant gives 2 free electrons to the host's conduction band, or 1.5×10²¹ cm⁻³.", "undoped_gap_eV": 1.72, "gap_change_eV": -0.08, "conduction_edge": {"shift_eV": -0.119, "weight_kept_percent": 98, "on_the_dopant_percent": 1.7, "split_between": [{"shift_eV": -0.397, "weight_percent": 32}, {"shift_eV": 0.012, "weight_percent": 67}]}, "valence_edge": {"shift_eV": -0.039, "weight_kept_percent": 98, "on_the_dopant_percent": 0.9}, "free_electrons": {"undoped_in_a_uniform_background": {"gap_change_eV": -0.013, "optical_mass_in_electron_masses": 0.37, "unscreened_plasma_energy_eV": 2.37}, "undoped_with_rigid_bands": {"optical_mass_in_electron_masses": 0.371, "unscreened_plasma_energy_eV": 2.37, "states_at_the_fermi_level_per_eV_cm3": 4e+21}, "rigid_bands'_change_with_spin_orbit_coupling": {"fermi_level's_depth_eV": 0.0, "optical_mass_percent": 0}}, "band_at_the_fermi_surface": {"slope_over_the_undoped_band's": 1.0, "at_each_pair_of_k_points": [1.0, 1.01], "with_only_the_seven_nearest_put_down_to_the_array": 0.98, "with_the_array's_own_slowing": 0.95, "weight_kept_percent": 78, "on_the_dopant_percent": 2.8, "mostly_in_its_shell": "s", "on_the_replaced_atom_when_undoped_percent": 0.4}, "scattering_potential_for_electrons_eV_ang3": 180.0, "notes": ["The dopant's effect on the Fermi level's depth is uncertain, as another method's note shows."]}, "TASK, a meta-GGA made for band gaps": {"k_mesh": "6×6×6, through Γ", "spin": "It was run without spin.", "outcome": "Each dopant gives 2 free electrons to the host's conduction band, or 1.5×10²¹ cm⁻³.", "undoped_gap_eV": 1.99, "gap_change_eV": -0.112, "conduction_edge": {"shift_eV": -0.153, "weight_kept_percent": 98, "on_the_dopant_percent": 1.7, "split_between": [{"shift_eV": -0.473, "weight_percent": 32}, {"shift_eV": -0.002, "weight_percent": 66}]}, "valence_edge": {"shift_eV": -0.041, "weight_kept_percent": 99, "on_the_dopant_percent": 1.0}, "free_electrons": {"undoped_in_a_uniform_background": {"gap_change_eV": -0.045, "optical_mass_in_electron_masses": 0.346, "unscreened_plasma_energy_eV": 2.46}, "undoped_with_rigid_bands": {"optical_mass_in_electron_masses": 0.347, "unscreened_plasma_energy_eV": 2.45, "states_at_the_fermi_level_per_eV_cm3": 3.7e+21}}, "band_at_the_fermi_surface": {"slope_over_the_undoped_band's": 1.01, "at_each_pair_of_k_points": [1.01, 1.01], "with_only_the_seven_nearest_put_down_to_the_array": 0.98, "with_the_array's_own_slowing": 0.95, "weight_kept_percent": 76, "on_the_dopant_percent": 2.8, "mostly_in_its_shell": "s", "on_the_replaced_atom_when_undoped_percent": 0.4}, "scattering_potential_for_electrons_eV_ang3": 210.0, "notes": ["The dopant's effect on the Fermi level's depth is uncertain. Against the uniform background it's -0.12 eV by the sampled k-points, but -0.08 eV by the two cells' own k-meshes, of a depth of 0.57 eV."]}, "LAK, a meta-GGA made for gaps and bonding": {"k_mesh": "6×6×6, through Γ", "spin": "It was run without spin.", "outcome": "Each dopant gives 2 free electrons to the host's conduction band, or 1.5×10²¹ cm⁻³.", "undoped_gap_eV": 2.134, "gap_change_eV": -0.129, "conduction_edge": {"shift_eV": -0.165, "weight_kept_percent": 98, "on_the_dopant_percent": 1.8, "split_between": [{"shift_eV": -0.505, "weight_percent": 31}, {"shift_eV": -0.006, "weight_percent": 66}]}, "valence_edge": {"shift_eV": -0.036, "weight_kept_percent": 99, "on_the_dopant_percent": 1.0}, "free_electrons": {"undoped_in_a_uniform_background": {"gap_change_eV": -0.051, "optical_mass_in_electron_masses": 0.376, "unscreened_plasma_energy_eV": 2.35}, "undoped_with_rigid_bands": {"optical_mass_in_electron_masses": 0.379, "unscreened_plasma_energy_eV": 2.35, "states_at_the_fermi_level_per_eV_cm3": 4e+21}}, "band_at_the_fermi_surface": {"slope_over_the_undoped_band's": 1.01, "at_each_pair_of_k_points": [1.01, 1.01], "with_only_the_seven_nearest_put_down_to_the_array": 0.97, "with_the_array's_own_slowing": 0.93, "weight_kept_percent": 70, "on_the_dopant_percent": 3.2, "mostly_in_its_shell": "s", "on_the_replaced_atom_when_undoped_percent": 0.4}, "scattering_potential_for_electrons_eV_ang3": 220.0, "notes": ["The dopant's effect on the Fermi level's depth is uncertain. Against the uniform background it's -0.14 eV by the sampled k-points, but -0.08 eV by the two cells' own k-meshes, of a depth of 0.49 eV.", "The mass with the dopant is rough, and may change much with the cell, since the band keeps only 70% of its weight at the sampled k-points."]}}, "run_times": ["PBEsol relaxation of a doped cell in VASP, 6 runs (64 atoms): 135 to 425 s each on 8 vCPUs (AMD EPYC, Intel Xeon).", "r²SCAN relaxation of a doped cell in VASP, 4 runs (64 to 128 atoms): 390 to 1,196 s each on 16 vCPUs (Intel Xeon).", "r²SCAN bands of the doped cell in VASP, 2 runs (128 atoms): 1,079 to 1,101 s each on 32 vCPUs (AMD EPYC, Intel Xeon).", "r²SCAN stress of the doped cell in VASP, 2 runs (128 atoms): 1,383 to 1,389 s each on 32 vCPUs (Intel Xeon).", "r²SCAN stress of the undoped cell in VASP (128 atoms): 2,043 s on 32 vCPUs (AMD EPYC).", "r²SCAN relaxation of a doped cell in VASP (128 atoms): 1,571 s on 32 vCPUs (Intel Xeon).", "r²SCAN bands of the undoped cell in VASP (128 atoms): 1,684 s on 32 vCPUs (AMD EPYC).", "r²SCAN bands of the undoped cell with carriers in a uniform background in VASP (128 atoms): 958 s on 32 vCPUs (AMD EPYC).", "TASK bands of the doped cell in VASP (128 atoms): 2,365 s on 32 vCPUs (AMD EPYC).", "TASK bands of the undoped cell in VASP (128 atoms): 1,310 s on 32 vCPUs (AMD EPYC).", "TASK bands of the undoped cell with carriers in a uniform background in VASP (128 atoms): 1,261 s on 32 vCPUs (AMD EPYC).", "LAK bands of the doped cell in VASP (128 atoms): 915 s on 32 vCPUs (AMD EPYC).", "LAK bands of the undoped cell in VASP (128 atoms): 1,789 s on 32 vCPUs (AMD EPYC).", "LAK bands of the undoped cell with carriers in a uniform background in VASP (128 atoms): 1,531 s on 32 vCPUs (AMD EPYC).", "HSE06 bands of the doped cell in VASP (128 atoms): 8,473 s on 32 vCPUs (Intel Xeon).", "HSE06 bands of the undoped cell in VASP (128 atoms): 8,058 s on 32 vCPUs (Intel Xeon).", "HSE06 bands of the undoped cell with carriers in a uniform background in VASP (128 atoms): 10,829 s on 32 vCPUs (AMD EPYC)."]}